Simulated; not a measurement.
{"formula": "YFeCoP2", "space_group": "I-4m2", "property": "relaxed structure and formation energy", "method": {"name": "r²SCAN", "program": "dft", "known_error": "On magnetic metals in our tests, it missed measured formation enthalpies by 0.08 eV per atom and volumes by 2% on average. Its competing phases and elements may have used any of our builds. Put on one zero, their energies agreed within 0.13 meV per atom in nine of ten, but about one magnetic run in fifty ended in another state."}, "notes": ["A learned potential took the relaxation's first steps, and DFT finished it. No distortion of lower symmetry was looked for, except any that an order of spins or orbitals brings, so the crystal may be unstable against one.", "The hull is built from a list of measured and predicted phases of these elements, in the same method. Most of those were relaxed by a learned potential and then loosely by DFT, which in a few left the potential's cell as it was.", "In our tests the cohesive energies of 22 transition metals missed by 0.4 eV per atom on average, and a compound carries its elements' errors in proportion.", "The states at the Fermi level are averaged over about 0.1 eV.", "Our list of phases has no other structure of this formula, so none was compared.", "r²SCAN puts the magnetic metals Cr, Fe and Co too low in energy beside many of their compounds, so one that has been made can seem unstable, most of all where that element is among its competing phases. In our tests, the formation energies of CoSb, Co₂P, Zr₂Co, HfCo₂, FeGe, FeSi and Cr₃Si lay about 0.1 to 0.2 eV per atom above measured ones, but those of Pt's alloys with Cr or Fe (CrPt₃, FePt, FePt₃ and Fe₃Pt) lay about as far below.", "r²SCAN can give a metal moments that are too large, or that the real one lacks, and can choose the wrong order."], "structure": {"cell": {"a": 3.843, "c": 9.416}, "sites": [["Y", "2a", 0, 0, 0], ["Fe", "2c", 0, 0.5, 0.25], ["Co", "2d", 0, 0.5, 0.75], ["P", "4e", 0, 0, 0.3675]], "relaxed_in": "r²SCAN", "before_relaxation": {"source": "a calculated one from the Open Quantum Materials Database", "space_group": "I-4m2", "cell": {"a": 3.793, "c": 9.535}, "sites": [["Y", "2a", 0, 0, 0], ["Fe", "2c", 0, 0.5, 0.25], ["Co", "2d", 0, 0.5, 0.75], ["P", "4e", 0, 0, 0.3725]]}}, "values": {"formation_energy_eV_per_atom": -0.943, "energy_above_hull_meV_per_atom": 64, "cohesive_energy_eV_per_atom": 5.0, "band_gap_eV": 0.0, "states_at_fermi_level_per_eV_per_atom": 0.44, "unenhanced_sommerfeld_coefficient_mJ_per_K2_per_mol_of_atoms": 1.04, "density_g_per_cm3": 6.34, "volume_Å3_per_atom": 13.91, "magnetic_order": "antiferromagnetic", "kind_of_order_is_decided_in_this_method": true, "net_moment_μB_per_formula_unit": 0.0, "dimensions_of_bonding": 3, "is_polar": false, "nearest_neighbours_Å": {"Co–P": 2.22, "Fe–P": 2.22, "Y–P": 2.99}, "neighbours": {"Y": "8 P at 2.99 Å, 4 Fe at 3.04 Å and 4 Co at 3.04 Å [2 more P at 3.46 Å]", "Fe": "4 P at 2.22 Å, 4 Co at 2.72 Å and 4 Y at 3.04 Å [FeP₄ tetrahedron, angles 104 to 120°]", "Co": "4 P at 2.22 Å, 4 Fe at 2.72 Å and 4 Y at 3.04 Å [CoP₄ tetrahedron, angles 104 to 120°]", "P": "2 Fe at 2.22 Å, 2 Co at 2.22 Å, 1 P at 2.49 Å and 4 Y at 2.99 Å"}, "shortest_distances_of_other_pairs_Å": {"Y–Y": 3.84, "Fe–Fe": 3.84, "Co–Co": 3.84}, "lowest_mixture_of_other_formulas": [{"formula": "FeCoP", "space_group": "Pnma", "share_of_atoms": 0.6, "formation_energy_eV_per_atom": -0.432, "structure_is_from": "the Materials Project"}, {"formula": "YP", "space_group": "Fm-3m", "share_of_atoms": 0.4, "formation_energy_eV_per_atom": -1.872, "structure_is_from": "the Materials Project"}], "energy_above_that_mixture_meV_per_atom": 64}, "notes_on_the_results": {"notes": ["Through its 8 P, Y shares faces with 4 Y, edges with 4 Y, 4 Fe and 4 Co, and corners with 8 Fe and 8 Co. Through its 4 P, Fe shares edges with 4 Y and 4 Co, and corners with 8 Y and 4 Fe (Fe–P–Fe 120°). Through its 4 P, Co shares edges with 4 Y and 4 Fe, and corners with 8 Y and 4 Co (Co–P–Co 120°).", "The formation energy is relative to hcp Y (ferromagnetic in r²SCAN, unlike the real metal; the moments lower that metal by about 40 meV per Y atom), ferromagnetic bcc Fe, ferromagnetic fcc Co (lower in r²SCAN than its usual form) and black P (measured enthalpies usually start from red P or else from white P, which lies higher)."]}, "run_times": {"relaxation_and_ground_state": ["The learned potential PET-OMat, first guess at the structure, which DFT may not use (5 atoms): 11 s on 4 vCPUs (AMD EPYC).", "r²SCAN single point, 16 runs: from 7 s (5 atoms, 600 k-points, light settings) to 36 s (10 atoms, 288 k-points, spin-polarised, light settings) on 4 vCPUs (AMD EPYC), summing to 5.8 min.", "r²SCAN single point, 6 runs (spin-polarised): from 14 s (10 atoms, 300 k-points, light settings) to 70 s (20 atoms, 392 k-points) on 16 vCPUs (AMD EPYC), summing to 3.1 min.", "r²SCAN relaxation, 2 runs (5 atoms): 14 s (512 k-points, 6 steps) and 31 s (576 k-points, spin-polarised, 7 steps) on 4 vCPUs (AMD EPYC).", "r²SCAN relaxation, 4 runs (spin-polarised): from 18 s (10 atoms, 256 k-points, 7 steps) to 70 s (20 atoms, 128 k-points, 9 steps) on 16 vCPUs (AMD EPYC), summing to 2.7 min.", "r²SCAN single point with band energies (20 atoms, 392 k-points, bands at 87 k-points, spin-polarised): 65 s on 16 vCPUs (AMD EPYC).", "Together these used 2.3 vCPU-hours."]}}